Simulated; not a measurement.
{"material": "amorphous Zr₅₄Y₄₆ oxynitride with 5% N", "nominal_atomic_percent": {"N": 3.17, "O": 60.16, "Y": 16.87, "Zr": 19.8}, "how_its_cells_were_made": "The learned potential PET-MAD-S 1.6 cooled 6 melts of about 101 atoms (starting temperature 3900 to 4400 K) at 90 to 820 K/ps, with its pressure corrected to DFT's, to 45% of their starting temperature, and then to 300 K in a few ps. VASP, in r²SCAN+rVV10 without spin, then relaxed each glass's atoms and volume at 0 K. Springs kept the hot anions from pairing. So fast a quench leaves more disorder than a real glass has, and the composition may really crystallise or unmix.", "cell": "Number 6 of 6. One cell's values scatter about the glass's.", "atoms_in_the_cell": {"N": 3, "O": 61, "Y": 17, "Zr": 20}, "structure": {"method": "A learned potential's quench, last relaxed in r²SCAN+rVV10 by our DFT code.", "cubic_cell_side_angstrom": 11.054, "positions_angstrom": {"N": [[8.43, 2.2, 6.44], [2.51, 1.14, 5.28], [3.38, 3.94, 7.7]], "O": [[4.55, 10.2, 5.99], [5.5, 6.1, 10.27], [1.38, 4.98, 6.25], [3.9, 10.66, 3.27], [1.79, 9.81, 6.63], [8.47, 8.03, 5.96], [1.84, 9.87, 9.36], [2.78, 8.52, 1.54], [6.21, 8.3, 4.34], [4.89, 2.3, 3.37], [4.86, 6.59, 6.54], [7.6, 7.0, 1.63], [3.69, 4.5, 5.06], [7.1, 5.31, 7.84], [11.03, 2.43, 10.85], [8.38, 3.07, 8.98], [5.79, 3.29, 8.45], [0.35, 2.52, 6.2], [10.36, 10.85, 10.53], [10.19, 7.87, 9.04], [10.79, 8.1, 1.12], [1.58, 5.99, 1.15], [6.24, 4.75, 5.02], [1.68, 7.02, 9.68], [10.48, 9.87, 7.33], [5.51, 2.2, 6.2], [5.35, 8.64, 0.5], [11.03, 7.38, 6.39], [4.99, 0.97, 8.91], [5.05, 3.62, 10.81], [10.2, 4.84, 1.07], [7.84, 3.31, 0.38], [2.38, 7.1, 7.39], [8.25, 5.87, 10.45], [1.68, 6.29, 3.98], [7.94, 9.32, 10.91], [4.68, 9.29, 9.04], [6.84, 3.99, 2.65], [3.3, 3.75, 1.97], [9.53, 4.82, 6.16], [8.96, 5.34, 3.55], [10.43, 7.32, 3.82], [6.6, 0.36, 3.88], [10.55, 1.4, 8.46], [4.66, 6.14, 2.44], [1.25, 1.57, 2.13], [10.86, 4.97, 8.64], [9.03, 9.54, 3.62], [0.98, 9.34, 3.77], [8.9, 1.97, 3.63], [7.25, 10.7, 6.96], [2.8, 1.43, 10.77], [3.39, 8.15, 4.52], [8.52, 0.77, 1.11], [2.1, 1.35, 8.21], [2.38, 4.24, 10.14], [7.74, 0.6, 9.44], [5.4, 0.78, 0.98], [10.6, 0.06, 5.15], [0.37, 3.91, 3.62], [7.39, 8.07, 8.61]], "Y": [[3.76, 5.32, 0.54], [3.59, 10.7, 7.9], [3.24, 8.49, 10.46], [8.35, 0.26, 5.04], [1.04, 3.74, 1.38], [4.79, 8.43, 2.7], [3.46, 1.42, 1.86], [0.09, 1.79, 3.86], [8.07, 7.47, 3.78], [6.93, 1.8, 2.15], [6.16, 8.58, 6.53], [5.98, 10.63, 10.45], [10.79, 6.44, 10.73], [8.95, 6.59, 7.61], [9.45, 9.85, 1.31], [8.84, 9.8, 8.81], [8.1, 3.71, 4.73]], "Zr": [[4.92, 4.38, 3.37], [4.95, 0.87, 4.84], [1.01, 0.88, 10.01], [3.9, 2.72, 9.41], [1.22, 7.59, 2.42], [2.43, 3.14, 6.05], [8.33, 5.04, 1.56], [1.8, 5.28, 8.41], [3.0, 6.49, 5.56], [10.94, 5.53, 4.71], [5.4, 4.66, 6.84], [0.87, 8.39, 8.05], [0.59, 0.54, 6.87], [9.12, 1.78, 10.55], [6.81, 4.39, 9.83], [10.46, 8.92, 5.13], [2.62, 10.05, 4.69], [6.95, 1.62, 7.76], [6.93, 7.52, 10.66], [9.84, 3.22, 7.51]]}}, "density": {"method": "The volume that VASP's r²SCAN+rVV10 gave after the learned potential's quench.", "known_error": "It was 4% from the measured density (root mean square) in 45 oxide glasses and dense films.", "g_per_cm3": 5.35}, "thermal_conductivity": {"method": "Calculated by the harmonic theory of Allen and Feldman, in r²SCAN+rVV10 without spin, by our plane-wave PAW DFT code. That relaxed the cell's atoms again at its volume, to 0.003 eV/Å, and found its force constants by perturbation theory, at 500 eV and Γ. They were interpolated to 4×4×4 wavevectors, with the long-ranged forces of the Born charges. A mode's diffusivity sums its couplings to the others by the heat flux, and we gave that sum's delta function a Gaussian's standard deviation of 1.1 meV, which is four spacings of the lower half of the modes. The modes have Bose–Einstein statistics, and the structure is frozen at every temperature. Anharmonicity, the long free paths of sound waves, any electrons' heat and a film's interfaces are left out.", "known_error": "It usually reads low, and it failed its check on films. For about 55 bulk oxide glasses at room temperature, it gave a median 0.8 of the measured value, and 0.65 to 1.1 for eight in ten. About a quarter of those were measured as diffusivities, which we multiplied by our own heat capacities. For 19 oxide and nitride films the median was 0.8 too, but that range was 0.5 to 1.6, and it predicted the changes between one laboratory's films no better than assuming none. In–Zn and In–Ga–Zn oxides read 0.45 to 0.75, and no oxide of Hf or Zr could be checked. Other temperatures are nearly unchecked, and the cold values can be much lower still, as Si₃N₄'s was at 100 K.", "cautions": ["Some of these results are doubtful; see the notes after them."], "at_300_k_w_per_m_k": 0.97, "along_x_y_and_z_at_300_k_w_per_m_k": [1.02, 0.975, 0.916], "by_temperature_w_per_m_k": {"100 K": 0.494, "150 K": 0.689, "200 K": 0.821, "250 K": 0.909, "300 K": 0.97, "400 K": 1.04, "500 K": 1.08, "600 K": 1.1}, "notes_on_the_results": {"cautions": ["In this cell, the Bragg reflections are near or over our limit for a glass, so there may be some crystalline order."]}}, "dielectric_response": {"method": "Perturbation theory in r²SCAN+rVV10 by our DFT code, on a shifted 2×2×2 mesh, with the ions' part from the harmonic modes at Γ. One soft mode can dominate that part in a cell.", "known_error": "These weren't themselves checked against measurements. In 356 oxide cells both constants were a median 2% above those of a method in VASP, whose static constant erred by about 25% against measured oxides. That one was 1.6 to 1.8 times too high for five of nine films with much La or Zr, and only 0.4 to 0.6 of the four highest measured constants, those of Nb₂O₅, SrTa₂O₆, LaLuO₃ and a bismuth borate.", "electronic_dielectric_constant": 4.47, "static_dielectric_constant": 22.2, "mean_born_charges_e": {"N": -3.13, "O": -2.53, "Y": 3.88, "Zr": 4.9}}, "notes_on_the_results": {"remarks": ["3 of the 6 melts showed Bragg peaks at first, and ended amorphous only when cooled again, faster."]}, "run_times": ["r²SCAN+rVV10 relaxation, perturbation theory with a field and Allen–Feldman sums in our DFT code (101 atoms): 672 s on 16 vCPUs (AMD EPYC)."]}